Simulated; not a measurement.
{"formula": "Cu6MgO8", "space_group": "Fm-3m", "property": "orbital make-up of the electronic states", "method": {"name": "r²SCAN, with Löwdin's projections of the states", "program": "our DFT code", "known_error": "In our tests on 61 crystals, our DFT code and VASP agreed within 0.05 eV on a centre and 1 point on a share nine times in ten, but another choice of orbitals often changes a share by 10 to 60% of itself, and typically moves a centre by 0.1 eV, or by 0.3 for an early metal's d and 0.7 for a metal's p."}, "notes": ["Our DFT code projects the states on free atoms' orbitals, made orthogonal by Löwdin's method, and our own script averages over energy, so counts and shares are approximate.", "A shell's centre is the mean energy of the middle 80% of its filled states, over all its element's atoms, and its marks are the means around their 10% and 90% points. Its count includes its share of the bonds, so a formally empty shell has one too.", "What a shell has below the lowest energy that is counted, as in the 2s bands of N, O and F, is left out, so its count can be short.", "Energies are from the Fermi level, and states are counted down to −12 eV. A shell may have gaps between its marks, so its centre is a mean and needn't be a level. Weight in a distant band can pull a mark far out, and the centre too.", "Densities of states are of both spins, and are converged to about 5%, except beside narrow peaks and in dips. Those at the Fermi level are averaged over about 0.1 eV, so beside a steep edge they take in its tail.", "The rest of the states lies in shells that aren't named, such as most elements' outer s, or in no orbital, as between the atoms. Most metals' empty p shells aren't projected on, so their neighbours' counts and shares take in part of that weight.", "The remaining notes are on the crystal's structure and ground state.", "Without a U, r²SCAN can turn an insulating oxide or halide with moments into a metal.", "r²SCAN can give a metal moments that are too large, or that the real one lacks, and can choose the wrong order."], "caution": "The crystal's structure or ground state is in some doubt; see the notes after the results.", "values": {"filled_shells": {"Cu 3d": {"electrons_per_atom": 9.2, "centre_eV": -3.39, "lower_mark_eV": -6.0, "upper_mark_eV": -1.9}, "O 2p": {"electrons_per_atom": 5.1, "centre_eV": -4.31, "lower_mark_eV": -6.8, "upper_mark_eV": -1.5}}, "states_at_the_fermi_level_per_eV_per_atom": 0.17, "mean_states_per_eV_per_atom_in_ranges_from_the_fermi_level": {"−1.5 to 0 eV": 0.23, "−0.3 to 0 eV": 0.24, "0 to 0.3 eV": 0.27, "0 to 1.5 eV": 0.3}, "shares_at_the_fermi_level_percent": {"O 2p": 51, "Cu 3d": 42, "the rest": 7}, "states_at_the_fermi_level_per_eV_per_atom_of_its_element": {"Cu 3d": 0.17, "O 2p": 0.16}}, "structure": {"cell": {"a": 9}, "sites": [["Cu", "24d", 0, 0.25, 0.25], ["Mg", "4a", 0, 0, 0], ["O", "32f", 0.1411, 0.1411, 0.1411]], "relaxed_in": "r²SCAN", "starting_structure": "a calculated one, made by putting other elements into a structure from the Materials Project or the Crystallography Open Database and relaxing it with the learned potential PET-OMat"}, "ground_state": {"method": "r²SCAN", "program": "our DFT code", "energy_above_hull_meV_per_atom": 16, "magnetic_order": "ferrimagnetic", "kind_of_order_is_decided_in_this_method": false}, "notes_on_the_results": {"notes": ["Within 1.5 eV of the Fermi level the density of states, per eV and atom and averaged over about 0.1 eV, is highest (1.08) at the lower end of that range. Unaveraged, it is under 0.002, as in a gap or a very light band, from about −1.38 to −0.98 eV.", "The remaining notes are on the crystal's structure and ground state.", "The magnetic order is undecided, since the lowest states are too close to rank with confidence.", "In its magnetic order, a distortion strains the crystal by up to 0.7% and shifts atoms by up to 0.03 Å, which is averaged out in the structure that is given."]}, "run_times": {"this_property": ["Our DFT code, r²SCAN single point with density of states (15 atoms, 7×7×7 k-mesh, 13×13×13 k-mesh for the density of states, spin-polarised): 82 s on 16 vCPUs (AMD EPYC)."]}}